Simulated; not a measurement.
{"formula": "AuInSe2", "space_group": "C2", "property": "band gap", "method": {"name": "HSE06, without phonons or spin–orbit coupling, but for the values that name the coupling", "program": "dft", "known_error": "In our tests on 150 semiconductors to which it gave 1 to 4 eV, HSE06 missed the measured gap by 0.3 eV on average, and was up to about 1 eV too narrow in ionic ones."}, "notes": ["HSE06's band edges were sought on its k-mesh, at points where the ground state's bands lie at or near their edges, and where its own levels pointed to a narrower gap. So a place that symmetry doesn't fix is usually taken from those bands, and is only rough.", "The change that spin–orbit coupling makes to the gap is from HSE06 made self-consistent with it.", "In our tests on 16 gaps under 4 eV, HSE06 with the coupling was 0.2 eV narrower than measured on average, and it can be 1 eV narrower in an ionic crystal.", "Coordinates of k are in the reciprocal axes of the conventional cell."], "caution": "The crystal's structure or ground state is in some doubt; see the notes after the results.", "values": {"band_gap_eV": 2.23, "gap_type": "indirect", "valence_top_at": "zone-boundary point k = (0, 0, 0.5)", "conduction_bottom_at": "near k = (0.06, 0, 0.04)", "least_direct_gap_eV": 2.43, "least_direct_gap_at": "near k = (0.06, 0, 0.04)", "band_gap_with_spin_orbit_eV": 2.17, "least_direct_gap_with_spin_orbit_eV": 2.36}, "structure": {"cell": {"a": 5.088, "b": 6.443, "c": 6.415, "beta": 91.48}, "sites": [["Au", "2a", 0, 0, 0], ["In", "2b", 0, 0.7433, 0.5], ["Se", "4c", 0.1688, 0.4384, 0.2577]], "relaxed_in": "r²SCAN+rVV10", "starting_structure": "a calculated one from the Alexandria database"}, "ground_state": {"method": "r²SCAN+rVV10", "program": "dft", "energy_above_hull_meV_per_atom": 64, "band_gap_eV": 1.76, "band_gap_with_spin_orbit_eV": 1.7, "magnetic_order": "none"}, "notes_on_the_results": {"notes": ["The remaining notes are on the crystal's structure and ground state.", "Another structure of this formula, one from OQMD in space group I-42m, lies 49 meV per atom below the crystal."]}, "run_times": {"this_property": ["HSE06 single point with band energies, 2 runs (4 atoms): 8 s (32 k-points, bands at 1 k-point) and 17 s (108 k-points, bands at 4 k-points) on 16 vCPUs (Intel Xeon).", "HSE06+SOC single point with band energies (4 atoms, 32 k-points, bands at 1 k-point): 40 s on 16 vCPUs (Intel Xeon).", "Together these used 17 vCPU-minutes."]}}